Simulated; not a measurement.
{"formula": "Na2Ti2As2O", "space_group": "I4/mmm", "property": "sound speeds, the Debye temperature, and rough estimates of the thermal conductivity", "method": {"name": "Christoffel's equation for sound, starting from the crystal as relaxed in r²SCAN", "program": "VASP 6.6.1", "run_in": "r²SCAN", "by_quantity": ["Debye temperature, longitudinal speed of sound, transverse speed of sound: r²SCAN, from the elastic constants"], "in_general": "The elastic constants, from strained cells in the ground state's own method, give the speeds and the Debye temperature. Cahill's model gives the conductivity of a glass, and Slack's formula a rough one for the crystal, with no scattering calculated and the anharmonicity guessed from Poisson's ratio. In our test on 51 measured crystals, with r²SCAN's elastic constants, Slack's was typically off by a factor of 2.6, either way. The ground state's own program gives the stresses. Our own scripts fit the elastic constants to them, and apply the published formulas."}, "structure": {"cell": {"a": 4.063, "c": 15.18}, "sites": [["Na", "4e", 0, 0, 0.181], ["Ti", "4c", 0, 0.5, 0], ["As", "4e", 0, 0, 0.3815], ["O", "2a", 0, 0, 0]], "relaxed_in": "r²SCAN", "starting_structure": "a calculated one from the Materials Project"}, "values": {"longitudinal_sound_speed_of_a_polycrystal_in_km/s": 5.47, "shear_sound_speed_of_a_polycrystal_in_km/s": 3.16, "Debye_mean_of_the_sound_speeds_in_km/s": 3.42, "highest_sound_speed_in_any_direction_in_km/s": 6.9, "lowest_sound_speed_in_any_direction_in_km/s": 2.65, "acoustic_impedance_of_a_polycrystal_in_MRayl": 22.3, "Debye_temperature_from_the_elastic_constants_in_K": 389, "least_lattice_thermal_conductivity_at_300_K_by_Cahill's_model_in_W/(m_K)": 0.86, "lattice_thermal_conductivity_at_300_K_by_Slack's_formula_in_W/(m_K)": 8.9}, "notes_on_the_results": {"notes": ["Sound, from the elastic constants by VASP's r²SCAN: in a polycrystal 5.47 km/s lengthwise and 3.16 in shear, from a bulk modulus of 67.4 GPa, a shear modulus of 40.8 GPa and a density of 4.08 g/cm³. Its acoustic impedance is 22.3 MRayl.", "The three waves' speeds in km/s are 6.20, 4.26 and 2.65 along a; 4.59, 2.65 and 2.65 along c. Over all directions they range from 2.65 to 6.90.", "Debye temperature: 389 K, from a mean speed of 3.42 km/s, which is over the single crystal's directions and weights the slowest waves most.", "Cahill's model gives 0.86 W/(m K) at 300 K for the conductivity that its lattice would have as a glass, which is roughly the least that it could have.", "Slack's formula gives 8.9 W/(m K) at 300 K, for 7 atoms in the primitive cell and a Grüneisen parameter of 1.49, which is only guessed from Poisson's ratio, 0.25. No scattering of phonons was calculated."]}, "run_times": {"this_calculation": ["The learned potential PET-OMat, finite-difference Hessian to precondition DFT's relaxation, 9 runs (28 atoms): 12 to 17 s each on 4 vCPUs (AMD EPYC), summing to 2.2 min.", "VASP, r²SCAN relaxation in a fixed cell for the elastic constants, 9 runs (28 atoms, 6×6×6 k-mesh, spin-polarised): from 2.1 h (3 steps) to 6.2 h (5 steps) on 32 vCPUs, summing to 40 h.", "Together these used 1272 vCPU-hours."]}}